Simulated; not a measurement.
{"formula": "TiSn2O4", "space_group": "P4_2/mbc", "property": "dielectric response", "method": {"name": "r²SCAN perturbation theory, at 0 K", "program": "dft", "known_error": "In our tests against measurements, in r²SCAN, electronic permittivities over 5, in transition metals' compounds, were typically 16% too high (12 crystals), and static ones over 40 were from 6 to 130% too high, the largest worst (8, mostly measured at room temperature)."}, "notes": ["In our tests on crystals that have gaps under 1.5 eV and no Pb or Bi, the electronic permittivity was up to 40% off.", "The indices and the reflectance, at normal incidence, hold well below the gap and above the vibrations, and the polarisability is by Clausius and Mossotti's relation. A single permittivity is a mean over directions, and the single index and the reflectance follow from the mean electronic permittivity. The principal indices are listed lowest first, and the birefringence is their spread.", "Tensors have x along a and y in the plane of a and b, and a Born tensor is that of the atom at its site's listed position, with a row for each direction of the field. An element's sites are numbered in the structure's order.", "The listed frequencies are harmonic, at Γ and transverse, with each degenerate set given once. Stability away from Γ wasn't calculated.", "The values leave out spin–orbit coupling.", "The remaining notes are on the crystal's structure and ground state.", "The gap in r²SCAN is typically 20 to 30% too narrow, by our tests."], "values": {"static_permittivity": 101, "electronic_permittivity": 6.49, "ionic_permittivity": 94.5, "refractive_index": 2.55, "principal_refractive_indices": [2.53, 2.53, 2.582], "birefringence": 0.052, "reflectance_below_the_gap": 0.19, "electronic_polarisability_Å3_per_formula_unit": 16.6, "static_permittivity_tensor": [[22.2, 0, 0], [0, 22.2, 0], [0, 0, 258]], "electronic_permittivity_tensor": [[6.4, 0, 0], [0, 6.4, 0], [0, 0, 6.67]], "born_charges_e": [{"site": "Ti", "mean": 5.68, "tensor": [[4.96, -0.9, 0], [-0.9, 4.96, 0], [0, 0, 7.13]]}, {"site": "Sn", "mean": 3.02, "tensor": [[3.08, -0.63, 0], [-0.58, 3.39, 0], [0, 0, 2.59]]}, {"site": "O1", "mean": -2.81, "tensor": [[-2.89, -0.84, 0.79], [-0.84, -2.89, -0.79], [1.06, -1.06, -2.65]]}, {"site": "O2", "mean": -3.05, "tensor": [[-3.61, -0.72, 0], [-0.83, -2.04, 0], [0, 0, -3.51]]}], "infrared_active_frequencies_cm-1": [52, 79, 95, 130, 153, 187, 231, 246, 294, 352, 405, 417, 458, 508, 541, 587], "permittivity_that_each_adds": [75.2, 0.14, 2.33, 0.13, 6.16, 1.04, 2.59, 2.06, 0.13, 0.54, 3.1, 0.05, 0.27, 0.47, 0.0, 0.24], "other_optical_frequencies_cm-1": [36, 46, 60, 68, 76, 100, 105, 115, 123, 125, 128, 159, 165, 168, 177, 180, 186, 209, 236, 245, 288, 296, 344, 345, 368, 378, 385, 406, 408, 425, 449, 461, 466, 474, 510, 515, 518, 538, 600, 621, 628, 631, 652, 653], "highest_polar_longitudinal_frequency_cm-1": 645}, "structure": {"cell": {"a": 8.533, "c": 5.923}, "sites": [["Ti", "4d", 0, 0.5, 0.25], ["Sn", "8h", 0.148, 0.1633, 0], ["O", "8g", 0.3366, 0.8366, 0.25], ["O", "8h", 0.0979, 0.6192, 0]], "relaxed_in": "r²SCAN", "starting_structure": "a calculated one from the Materials Project"}, "ground_state": {"method": "r²SCAN", "program": "dft", "energy_above_hull_meV_per_atom": 22, "magnetic_order": "none"}, "notes_on_the_results": {"notes": ["Of the 94.5 that the ions add to the mean permittivity, 75.2 comes from the vibration at 52 cm⁻¹ (kinetic energy 86% Ti and 11% Sn). The polar vibrations' mean frequency, weighted by what each adds and taken over inverse squares, is 57 cm⁻¹.", "The lowest optical vibration's kinetic energy is 87% Ti, and the highest one's 98% O.", "The structure's symmetry forbids piezoelectricity."]}, "run_times": {"this_property": ["r²SCAN DFPT Γ-point phonons, permittivity and Born charges with their ground state (28 atoms, 54 k-points, 360-point k-mesh for the field's response in a reduced basis): 17 min on 16 vCPUs (AMD EPYC)."]}}